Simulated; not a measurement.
{"formula": "CeCo3B2", "space_group": "P6/mmm", "property": "surface energy and work function", "of": {"face": "(1 0 -1 1)", "terminations": ["Co, with B at 0.40 Å beneath it as cut", "B, with CeCo2 at 0.81 Å beneath it as cut"]}, "method": {"name": "r²SCAN on a slab", "program": "dft", "known_error": "In our r²SCAN tests on four faces of Fe and Ni, work functions were 0.25 to 1.0 eV too low, and Fe's mean surface energy matched measurement; other magnets' are untested."}, "notes": ["The slab was started in the crystal's magnetic order, and no other was tried at the face.", "Its f electrons can settle in other orbitals than the crystal's, which isn't checked directly. In our tests that moved a metal's surface energy by about 0.1 J/m², and made an oxide's far too high.", "The surface stress is rough: in our test on one face of a metal, it went from 0.8 to 1.9 N/m with the mesh and the thickness.", "The moments are sizes, for each element's outermost atoms, however deep those lie. Each is within a sphere whose radius is about 0.4 of its atom's shortest bond, so a change in that bond at the face changes the value by that alone.", "The cut breaks 22.1 Ce–Co (2.94 to 2.95 Å), 22.1 Co–B (2.07 Å), 7.4 Ce–B (2.96 Å), 7.4 Co–Co (2.56 to 2.57 Å) and 3.7 Ce–Ce (2.90 Å) bonds per nm², for the two new faces together.", "The slab's two sides differ, so its energy and stress are their means, and any pair of numbers is in the order of the terminations.", "The slab is bare and stoichiometric. A learned potential (PET-OMat) chose its cut and starting positions, from which r²SCAN relaxed it, with its middle held. A reconstruction may have been missed, and no other thickness was tried.", "The remaining notes are on the crystal's structure and ground state.", "r²SCAN leaves the 4f electron of trivalent Ce at the Fermi level, which can make an insulator a metal. A partly filled 4f shell has several states in r²SCAN, and a calculation can end in one that is up to 0.1 eV per atom above the lowest.", "r²SCAN can give a metal moments that are too large, or that the real one lacks, and can choose the wrong order."], "caution": "Some of these results are doubtful; see the notes after them.", "structure": {"cell": {"a": 5.124, "c": 2.897}, "sites": [["Ce", "1a", 0, 0, 0], ["Co", "3g", 0.5, 0, 0.5], ["B", "2c", "1/3", "2/3", 0]], "relaxed_in": "r²SCAN", "starting_structure": "a measured one from the Crystallography Open Database", "slab": {"atoms": 30, "thickness_A": 12.1, "surface_cell": {"a": 5.11, "b": 5.88, "gamma": 115.5}}}, "values": {"mean_surface_energy_J_per_m2": 2.13, "work_function_eV": [3.95, 3.24], "mean_tensile_surface_stress_averaged_over_directions_N_per_m": 2.7, "outer_atoms_move_out_from_slab_middle_A": [{"Co": -0.31}, {"B": -0.28}], "moment_within_spheres_of_topmost_atoms_μB": [{"Co": 0.78, "Ce": 0.57}, {"Co": 0.26, "Ce": 0.93}], "their_moment_within_spheres_in_the_crystal_μB": [{"Co": 0.73, "Ce": 0.54}, {"Co": 0.71, "Ce": 0.54}]}, "ground_state": {"method": "r²SCAN", "program": "dft", "energy_above_hull_meV_per_atom": 0, "magnetic_order": "ferrimagnetic"}, "notes_on_the_results": {"notes": ["Those differ slightly, which adds to the error of any difference between the runs, and can by itself fail a check.", "Another cut of this face gives 2.12 J/m².", "The remaining notes are on the crystal's structure and ground state.", "In its magnetic order, a distortion strains the crystal by up to 0.3%, which is averaged out in the structure that is given."]}, "run_times": {"this_property": ["The learned potential PET-OMat, first guess at the structure, which DFT may not use (6 atoms): 12 s on 4 vCPUs (Intel Xeon).", "The learned potential PET-OMat, screening and relaxations of candidate slabs, 3 runs (at most 96 atoms): from 52 s (1 face) to 3.5 min (11 faces) on 16 vCPUs (AMD EPYC), summing to 5.8 min.", "r²SCAN relaxation in a fixed cell, 3 runs (spin-polarised, cell with vacuum): from 4.9 min (36 atoms, 56 k-points, 6 steps) to 12 min (60 atoms, 32 k-points, 6 steps) on 16 vCPUs (Intel Xeon), summing to 24 min.", "r²SCAN single point, 8 runs (spin-polarised): from 7 s (6 atoms, 2,783 k-points) to 9.7 min (30 atoms, 110 k-points, cell with vacuum) on 16 vCPUs, summing to 28 min.", "r²SCAN relaxation in a fixed cell, 2 runs (spin-polarised, cell with vacuum): 22 min (24 atoms, 64 k-points, 6 steps) and 54 min (48 atoms, 40 k-points, 7 steps) on 16 vCPUs (Intel Xeon).", "r²SCAN single point, 2 runs (spin-polarised, cell with vacuum): 15 min (24 atoms, 121 k-points) and 33 min (48 atoms, 77 k-points) on 16 vCPUs.", "Together these used 49 vCPU-hours.", "These runs were for 5 cuts of its faces together."]}}